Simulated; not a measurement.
{"formula": "BeCdSn2As4", "space_group": "I-4", "property": "second-order optical susceptibility", "method": {"name": "r²SCAN perturbation theory to third order, for the electrons at low frequency with the ions held, on the structure from r²SCAN+rVV10", "program": "The DFT code, with our own scripts for the figures over directions", "known_error": "The error of these figures isn't known, since our tests against measurement counted no such run."}, "notes": ["The response has local fields but no excitons, and keeps r²SCAN's own gap, which is about 0.5 eV on its k-mesh, though a mesh can miss the band edges.", "The values leave out spin–orbit coupling.", "The remaining notes are on the crystal's structure and ground state.", "With spin–orbit coupling a gap in r²SCAN+rVV10 is usually too narrow, so it needn't be nearer the real one than the gap without."], "caution": "Some of these results are doubtful; see the notes after them.", "values": {"powder_d_pm_per_V": null, "largest_d_with_pump_and_harmonic_polarised_alike_pm_per_V": null}, "structure": {"cell": {"a": 5.817, "c": 11.733}, "sites": [["Be", "2a", 0, 0, 0], ["Cd", "2c", 0, 0.5, 0.25], ["Sn", "2b", 0, 0, 0.5], ["Sn", "2d", 0, 0.5, 0.75], ["As", "8g", 0.2238, 0.2248, 0.8854]], "relaxed_in": "r²SCAN+rVV10", "starting_structure": "a calculated one from the Open Quantum Materials Database"}, "ground_state": {"method": "r²SCAN+rVV10", "program": "dft", "energy_above_hull_meV_per_atom": 22, "magnetic_order": "none"}, "notes_on_the_results": {"notes": ["This run failed a check, so its figures are only in these notes, as calculated, and aren't given as values. In r²SCAN+rVV10 the least direct gap is only 0.49 eV, under our limit of 0.7 eV, below which a response of third order depends strongly on the gap, and may not be converged.", "d = χ⁽²⁾/2 in pm/V, with x, y and z along a, b and c: d₁₄ = −110, d₃₁ = −54.3, and symmetry gives the rest.", "Kurtz and Perry's root mean square over orientations, as for a powder, is 104 pm/V. With the pump and its harmonic polarised alike, d reaches 142 pm/V, at θ = 55° from z and φ = 32° from x.", "The electrons' refractive index at low frequency is 3.608 for light polarised across c and 3.573 along it. Miller's ratio, the powder's d over the cube of the mean susceptibility of 11.9, is 0.061 pm/V. The run bounds its own numerical error at 0.09 pm/V in an entry of d.", "The remaining notes are on the crystal's structure and ground state.", "In r²SCAN+rVV10, a gap as narrow as this crystal's is often half the real one, or less."]}, "run_times": {"this_property": ["r²SCAN DFPT Raman tensors and χ⁽²⁾ with their ground state (8 atoms, 4×4×4 k-mesh, 9×9×9 k-mesh for the density and further k-points of its own for the field's response): 22 min on 16 vCPUs (AMD EPYC)."]}}